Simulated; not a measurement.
{"formula": "TiNiPd", "space_group": "C2/m", "property": "plasma frequency and Fermi velocity", "method": {"name": "r²SCAN", "program": "The DFT code and BoltzTraP2 26.3.1", "known_error": "In our tests on 28 metals, its plasma frequencies missed the measured ones by 13% in the median and were mostly too high, most of all in the magnets Fe and FeSn, at 1.7 and 2.6 times the measured."}, "notes": ["BoltzTraP2 interpolated the bands from 757 irreducible k-points. The sums over the Fermi surface are at 300 K, without spin–orbit coupling. The plasma frequency is Drude's, unscreened. All electrons are taken to have one mean free path λ, which isn't calculated. Correlations that make electrons heavier are left out."], "values": {"plasma_frequency_eV": 3.64, "rms_fermi_velocity_1e5_m_per_s": 3.66, "resistivity_times_mean_free_path_1e-16_ohm_m2": 15.2, "lowest_plasma_frequency_eV": 3.27, "highest_plasma_frequency_eV": 4.13, "resistivity_times_mean_free_path_along_best_axis_1e-16_ohm_m2": 12.0, "resistivity_times_mean_free_path_along_worst_axis_1e-16_ohm_m2": 18.0}, "structure": {"cell": {"a": 8.898, "b": 2.997, "c": 6.615, "beta": 111.48}, "sites": [["Ti", "4i", 0.0097, 0, 0.2376], ["Ni", "4i", 0.348, 0, 0.9516], ["Pd", "4i", 0.3319, 0, 0.3896]], "relaxed_in": "r²SCAN", "starting_structure": "a calculated one from the Alexandria database"}, "ground_state": {"method": "r²SCAN", "program": "dft", "energy_above_hull_meV_per_atom": 25, "magnetic_order": "none"}, "notes_on_the_results": {"notes": ["The plasma frequency is 4.13 eV at 3° from c, 3.46 at 3° from the normal to the bc plane and 3.27 along b, with a root mean square of 3.64. On their own k-mesh, these sums have 0.52 states per eV and atom at the Fermi level.", "The resistivity times λ is 12.0 × 10⁻¹⁶ Ω m² at 7° from c, 17.0 along b and 18.0 at 7° from the normal to the bc plane, with a harmonic mean of 15.2."]}, "run_times": {"this_property": ["r²SCAN single point with band energies, 3 runs (6 atoms, 648 k-points): from 9 s (bands at 262 k-points) to 13 s (bands at 757 k-points) on 16 vCPUs (AMD EPYC), summing to 32 s.", "BoltzTraP2, band interpolation and Boltzmann transport, 2 runs (6 atoms, 4 bands): 4 s (262 irreducible k-points) and 6 s (757 irreducible k-points) on 4 vCPUs (AMD EPYC).", "Together these used 9.2 vCPU-minutes."]}}